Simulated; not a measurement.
{"formula": "Ru2TiSn", "space_group": "Fm-3m", "property": "lattice thermal conductivity", "of": {"temperature_K": 300}, "method": {"name": "the phonons' Boltzmann equation with three-phonon, four-phonon and isotope scattering, and wave-like tunnelling between branches, on forces from r²SCAN", "program": "The DFT code, phono3py 4.13 and FourPhonon 1.3, with our own scripts for the force constants", "known_error": "In our test of r²SCAN near 300 K on 44 crystals that are bonded in three dimensions, it lay typically 13% above single crystals' measured values and 50% above polycrystals', and one in ten was off by a factor of 2."}, "notes": ["The crystal is taken as perfectly ordered, and any mixing of its elements on one kind of site, as in a solid solution, would usually lower the conductivity, and greatly if their masses differ widely.", "The conductivity is a mean over directions, for the perfect lattice as it is at 0 K, whether or not that survives to this temperature.", "The force constants were fitted to the forces in 72 randomly displaced supercells, without the long-range forces of Born charges, for which the crystal's gap in r²SCAN is too narrow.", "The strongest bonds set the cubic forces' share, which says little of a loosely held atom.", "The carriers' medians are weighted by the heat that each mode carries, and that of the free path needn't be the product of the other two. These medians follow whichever modes still carry the heat, so more scattering can raise them.", "Branches are counted from the lowest at each wavevector.", "The phonons' mesh has 3,375 wavevectors, and a listed mode's share of the heat is that of all its equivalent wavevectors together. The modes nearest Γ also stand for the longer waves that the mesh misses, so their shares, and those of the lowest frequencies, depend on the mesh.", "Tunnelling between branches is in the conductivity, and is left out of the shares of the heat and of the medians.", "The grains' walls are taken to scatter every phonon.", "Wavevectors q are in the reciprocal axes of the conventional cell.", "The values leave out spin–orbit coupling.", "The remaining notes are on the crystal's structure and ground state.", "In an intermetallic compound, boride, carbide or silicide of a transition metal, the gap in r²SCAN can be too wide as well as too narrow."], "structure": {"cell": {"a": 6.252}, "sites": [["Ru", "8c", 0.25, 0.25, 0.25], ["Ti", "4a", 0, 0, 0], ["Sn", "4b", 0.5, 0.5, 0.5]], "relaxed_in": "r²SCAN", "starting_structure": "a calculated one from the Materials Cloud three-dimensional crystals database, as copied in the data set Massive Atomic Diversity"}, "values": {"conductivity_W_per_m_K": 20, "isotopically_pure_conductivity_W_per_m_K": 24, "conductivity_in_100_nm_grains_W_per_m_K": 13, "frequency_below_which_heat_is_carried_in_100_nm_grains_cm-1": {"50%": 134, "90%": 224}, "percent_of_heat_by_the_lowest_three_branches_in_100_nm_grains": 59, "lattice_thermal_diffusivity_mm2_per_s": 7.9, "isochoric_heat_capacity_MJ_per_m3_K": 2.51, "heat_carriers": {"median_free_path_nm": 32, "median_speed_km_per_s": 2.6, "median_lifetime_ps": 13, "percent_of_heat_capacity_that_carries_half_the_heat": 4.4}, "frequency_below_which_heat_is_carried_cm-1": {"50%": 110, "90%": 211}, "percent_of_heat_by_frequency_cm-1": {"0 to 25": 7, "25 to 50": 10, "50 to 75": 13, "75 to 100": 13, "100 to 125": 15, "125 to 150": 8, "150 to 175": 6, "175 to 200": 12, "200 to 225": 8, "225 to 250": 2, "over 250": 5}, "percent_of_heat_by_branch": {"1": 21, "2": 20, "3": 28, "4": 6, "5": 7, "6": 5, "7 to 12": 14}, "modes_that_carry_the_most_heat": [{"branch": 3, "at": "q = (1/15, 1/15, 1/15)", "equivalent_wavevectors": 8, "frequency_cm-1": 38, "speed_km_per_s": 6.0, "lifetime_ps": 59, "percent_of_heat": 3.2}, {"branch": 3, "at": "q = (1/5, 1/15, 1/15)", "equivalent_wavevectors": 24, "frequency_cm-1": 71, "speed_km_per_s": 5.7, "lifetime_ps": 24, "percent_of_heat": 2.4}, {"branch": 1, "at": "q = (1/15, 1/15, 1/15)", "equivalent_wavevectors": 8, "frequency_cm-1": 21, "speed_km_per_s": 3.4, "lifetime_ps": 130, "percent_of_heat": 2.3}, {"branch": 2, "at": "q = (1/15, 1/15, 1/15)", "equivalent_wavevectors": 8, "frequency_cm-1": 21, "speed_km_per_s": 3.4, "lifetime_ps": 130, "percent_of_heat": 2.3}, {"branch": 3, "at": "q = (2/15, 0, 0)", "equivalent_wavevectors": 6, "frequency_cm-1": 43, "speed_km_per_s": 5.9, "lifetime_ps": 54, "percent_of_heat": 1.9}, {"branch": 3, "at": "q = (4/15, 2/15, 0)", "equivalent_wavevectors": 24, "frequency_cm-1": 94, "speed_km_per_s": 5.3, "lifetime_ps": 18, "percent_of_heat": 1.5}, {"branch": 3, "at": "q = (1/5, 1/5, 1/15)", "equivalent_wavevectors": 24, "frequency_cm-1": 92, "speed_km_per_s": 5.4, "lifetime_ps": 18, "percent_of_heat": 1.5}, {"branch": 3, "at": "q = (1/3, 1/5, 1/15)", "equivalent_wavevectors": 48, "frequency_cm-1": 119, "speed_km_per_s": 4.6, "lifetime_ps": 13, "percent_of_heat": 1.4}], "heat_capacity_weighted_anharmonic_linewidth_percent_of_frequency": 0.28, "cubic_forces_at_classical_thermal_displacements_percent_of_harmonic": 12, "four_phonon_percent_of_heat_carrying_phonons_scattering": 5, "tunnelling_percent_of_conductivity": 1}, "ground_state": {"method": "r²SCAN", "program": "dft", "energy_above_hull_meV_per_atom": 0, "magnetic_order": "none"}, "notes_on_the_results": {"notes": ["The conductivity would be 6% higher without four-phonon scattering, and 2% lower in the relaxation-time approximation.", "Our own correction for the longest sound waves, which phono3py's mesh samples poorly, gives 6% of the conductivity.", "By the fitted force constants, the lowest optical mode at Γ is 213 cm⁻¹, with 63% of its kinetic energy on Sn and 37% on Ru; and the lowest mode of the waves that double the cell, at X, is 122 cm⁻¹, moving the atoms mostly across the wavevector, with 61% of its kinetic energy on Sn and 38% on Ru.", "A separate calculation of its harmonic spectrum, by frozen waves, found no imaginary mode at its own wavevectors."]}, "run_times": {"this_property": ["Drawing of randomly displaced supercells: 1 s on 4 vCPUs (Intel Xeon).", "r²SCAN single point, 70 runs: from 12 s (28 atoms, 36 k-points) to 62 s (28 atoms, 54 k-points) on 16 vCPUs, summing to 30 min.", "r²SCAN single point, 6 runs (16 atoms): from 26 s (4×4×4 k-mesh) to 30 s (72 k-points) on 4 vCPUs (AMD EPYC), summing to 2.8 min.", "phono3py and FourPhonon, phonon Boltzmann transport with three-phonon scattering and randomly sampled four-phonon processes, after a fit of force constants to given forces (4 atoms, 3,375 three-phonon q-points): 1.7 min on 16 vCPUs (Intel Xeon).", "Together these used 8.7 vCPU-hours."]}}